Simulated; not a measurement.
{"formula": "Ba2Sr3Ga2", "space_group": "C2/m", "property": "Bader charges", "method": {"name": "r²SCAN, with Bader's analysis of the density", "program": "our DFT code", "known_error": "In our tests on over 100 crystals, our DFT code's and VASP's mean charges of an element differed by 0.01 e in the median, and by about 0.3 e at most, in perchlorates, where our DFT code's match a calculation with all the electrons."}, "notes": ["Sites are numbered by element in the order of the structure's list, and are given only where an element's atoms differ by 0.05 e or more.", "A Bader charge is not an oxidation state: in a salt it's usually smaller, and in an alloy it also counts how the atoms share the space.", "Our own script averages the atoms' charges, and gives any maximum of the density on a bond between two like atoms of a non-metal or metalloid to those atoms."], "caution": "Some of these results are doubtful; see the notes after them.", "values": {"mean_charges_e": null}, "structure": {"cell": {"a": 14.972, "b": 4.295, "c": 10.389, "beta": 115.14}, "sites": [["Ba", "4i", 0.3359, 0, 0.1921], ["Sr", "2a", 0, 0, 0], ["Sr", "4i", 0.1248, 0, 0.4285], ["Ga", "4i", 0.3273, 0, 0.7772]], "relaxed_in": "r²SCAN", "starting_structure": "a calculated one from the Alexandria database"}, "ground_state": {"method": "r²SCAN", "program": "our DFT code", "energy_above_hull_meV_per_atom": 55, "magnetic_order": "ferromagnetic", "kind_of_order_is_decided_in_this_method": false}, "notes_on_the_results": {"notes": ["A run for this analysis departs from the ground state's: a moment differs by 0.16 μB. So one of the two isn't converged, or they are in different states. For that reason its figures, which follow, don't count as the crystal's values.", "Bader charges, in e, as each element's mean: Ba +0.82, Sr +0.92 and Ga −2.20.", "Where an element's atoms differ, their charges by site are: Sr1 +1.16 and Sr2 +0.80.", "The atoms' regions have mean volumes, in Å³, of: Ba 41.5, Sr 34.6 and Ga 57.8.", "The remaining notes are on the crystal's structure and ground state.", "The magnetic order is undecided, since a rougher run with opposed spins, which are slight within the atomic spheres, ended near or below parallel spins and wasn't followed up. DFT often gives a metal weak moments that the real one lacks, so this one's may not be real."]}, "run_times": {"this_property": ["Our DFT code, r²SCAN single point with Bader charges, 2 runs (7 atoms, 288 k-points, spin-polarised): 88 s to 2.8 min each on 16 vCPUs (AMD EPYC)."]}}